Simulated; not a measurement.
{"formula": "DyPd2Ga", "space_group": "Pnma", "property": "optical response and colour of a metal", "method": {"name": "r²SCAN", "program": "our DFT code", "known_error": "In our tests on 21 metals, its reflectance near 633 nm missed the measured one by 4 percentage points in the median, but by 19 to 28 in copper, TiN and AuAl₂, and in an earlier test by 38 in VN."}, "notes": ["The spectrum is that of independent particles, without local fields or spin–orbit coupling. The free electrons' damping isn't calculated, but taken as 0.1 eV. The transitions between bands are smeared by 0.1 eV, and their lifetimes, which would smooth peaks and dips, are left out.", "A reflectance is a flat surface's at normal incidence, and the colour is that of its mirror reflection in daylight. They and ε are means over polarisations. The film is free-standing and has that mean ε, and the sunlight is AM1.5G. The sphere is far smaller than the wavelength, and a value for a range is a mean over photon energy.", "The 4f electrons of Dy are held in the core, so every transition from or to them is missing.", "The lowest plasmon is taken as the first energy at which ε₁ rises through zero with an ε₂ under 2, or under 5 if that zero is sharp. The strongest peak of energy loss can lie far higher. Over 8 eV ε₁ often grazes zero, so the plasmon can be many eV wide, and another zero could have counted. Its energy hasn't been tested against measurement.", "The remaining notes are on the crystal's structure and ground state.", "Dy is calculated as trivalent, with its 4f electrons held in the core, so their moment and levels are left out. Its PAW file is pslibrary's, regenerated with an added f projector that was set by agreement with VASP."], "structure": {"cell": {"a": 7.309, "b": 7.099, "c": 5.57}, "sites": [["Dy", "4c", 0.0294, 0.25, 0.1452], ["Pd", "8d", 0.1828, 0.0516, 0.5886], ["Ga", "4c", 0.3834, 0.25, 0.857]], "relaxed_in": "r²SCAN", "starting_structure": "a calculated one from the Materials Project"}, "values": {"unscreened_plasma_energy_of_free_electrons_eV": 3.57, "least_unscreened_plasma_energy_over_polarisations_eV": 2.96, "polarisation_of_plasmon_and_onset": "along b", "lowest_plasmon_eV": 12.72, "interband_onset_eV": null, "reflectance_percent": {"450 nm": 49, "550 nm": 51, "633 nm": 55, "650 nm": 55}, "permittivity_at_633_nm": {"ε1": -2.6, "ε2": 20}, "interband_ε2": {"0.5 eV": 55, "0.75 eV": 34, "1 eV": 33, "1.25 eV": 26, "1.5 eV": 23, "2 eV": 19, "3 eV": 12, "5 eV": 5.6}, "plasmonic_quality_−ε1/ε2_at_633_nm": 0.13, "colour_CIELAB": {"L*": 77, "a*": 3, "b*": 2, "C*": 4}, "sunlight_absorbed_by_an_opaque_piece_percent": 43, "daylight_through_a_10_nm_film_percent": 28, "width_of_hyperbolic_range_eV": 0.0, "absorption_of_a_small_sphere_in_water_um2_per_um3": {"400 to 700 nm": 18, "700 to 1350 nm": 5.6}, "mean_interband_ε2_from_800_to_2500_nm": 32}, "ground_state": {"method": "r²SCAN", "program": "our DFT code", "energy_above_hull_meV_per_atom": 0, "magnetic_order_without_4f_moments": "none"}, "notes_on_the_results": {"notes": ["The free electrons' plasma energy is 3.57 eV (3.2 along a, 4.3 along b and 3.0 along c). The plasmon is given for light polarised along b, where the crystal conducts best. That polarisation's ε₁ first rises through zero at 2.06 eV, but with an ε₂ of 12 that is too damped to count as a plasmon. The lowest zero that is sharp, or has little loss, is the plasmon at 12.72 eV.", "For light polarised along b, the ε₂ of the transitions between bands is already over 1 at 0.3 eV, the lowest energy that is looked at, so no onset is given. A clear window, in which it stays under 1 just above the plasmon, is looked for only where the plasmon lies under 5 eV.", "At 633 nm, by axis, ε is −4.7 + 25i along a, −0.94 + 12i along b and −2.2 + 24i along c. Depending on the polarisation, it reflects 61% along a, 47% along b and 58% along c, a contrast of 14 points.", "The absorption of a small sphere of it in water has no strong, clear peak between 0.5 and 5 eV, but rises to 78 μm² per μm³ by 5 eV. The sphere's plasmon needs ε₁ near −3.5 and a small ε₂.", "From 5.50 eV to 6.73 eV, ε₁ is negative for one polarisation and positive for another, and that is the widest of several such stretches. But to count as hyperbolic it has to be larger in size than ε₂ in both, and no such range is 0.05 eV wide. Within that stretch it comes nearest at 5.80 eV, where ε is −2.1 + 4.8i along a, 0.27 + 4.5i along b and 0.86 + 5.6i along c."]}, "run_times": {"this_property": ["Our DFT code, r²SCAN single point with independent-particle optics (16 atoms, 210 k-points, 105-point k-mesh for the optics, 267 bands, k·p interpolation between the k-points): 4.7 min on 4 vCPUs (AMD EPYC)."]}}